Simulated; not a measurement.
{"formula": "Sn2OClF", "space_group": "Cmme", "property": "Bader charges", "method": {"name": "r²SCAN, with Bader's analysis of the density", "program": "our DFT code", "known_error": "In our tests on over 100 crystals, our DFT code's and VASP's mean charges of an element differed by 0.01 e in the median, and by about 0.3 e at most, in perchlorates, where our DFT code's match a calculation with all the electrons."}, "notes": ["A Bader charge is not an oxidation state: in a salt it's usually smaller, and in an alloy it also counts how the atoms share the space.", "Our own script averages the atoms' charges, and gives any maximum of the density on a bond between two like atoms of a non-metal or metalloid to those atoms.", "The values leave out spin–orbit coupling.", "The remaining notes are on the crystal's structure and ground state.", "The gap in r²SCAN is typically 20 to 30% too narrow, by our tests."], "values": {"mean_charges_e": {"Sn": 1.46, "O": -1.33, "Cl": -0.76, "F": -0.83}, "mean_basin_volumes_Å3": {"Sn": 20.7, "O": 13.6, "Cl": 28.5, "F": 13.8}}, "structure": {"cell": {"a": 5.621, "b": 12.229, "c": 5.664}, "sites": [["Sn", "8m", 0, 0.1023, 0.217], ["O", "4a", 0.25, 0, 0], ["Cl", "4g", 0, 0.25, 0.7882], ["F", "4b", 0.25, 0, 0.5]], "relaxed_in": "r²SCAN", "starting_structure": "a calculated one, made by putting other elements into a structure from the Materials Project or the Crystallography Open Database and relaxing it with the learned potential PET-OMat"}, "ground_state": {"method": "r²SCAN", "program": "our DFT code", "energy_above_hull_meV_per_atom": 39, "magnetic_order": "none"}, "run_times": {"this_property": ["Our DFT code, r²SCAN single point with Bader charges (10 atoms, 200 k-points): 15 s on 4 vCPUs (Intel Xeon)."]}}